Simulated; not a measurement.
{"formula": "Rb2NpCl6", "space_group": "Fm-3m", "property": "orbital make-up of the electronic states", "method": {"name": "r²SCAN+U (U = 1 eV on Np), with Löwdin's projections of the states", "program": "dft", "known_error": "We haven't tested it with a U on an f shell, and without a U another choice of orbitals often changes a share by 10 to 60% of itself, and typically moves a centre by 0.1 eV, or by 0.3 for an early metal's d and 0.7 for a metal's p."}, "notes": ["The DFT code projects the states on free atoms' orbitals, made orthogonal by Löwdin's method, and our own script averages over energy, so counts and shares are approximate.", "A shell's centre is the mean energy of the middle 80% of its filled states, over all its element's atoms, and its marks are the means around their 10% and 90% points. Its count includes its share of the bonds, so a formally empty shell has one too.", "Energies are from the valence-band top, and states are counted down to −12 eV, or −17 for Rb 4p, Np 6d and Cl 3p. A shell may have gaps between its marks, so its centre is a mean and needn't be a level. Weight in a distant band can pull a mark far out, and the centre too.", "The U lowers the filled states of the shell that it acts on and raises the empty ones, so these figures depend on its size.", "In reality the 5f states of Np are much changed by spin–orbit coupling and by correlation, which are left out, so their figures are only a rough guide.", "The shares of the highest filled and the lowest empty state are means over any states that are degenerate with them. Those within 0.3 eV can differ, since a flatter band nearby can outweigh that state.", "The rest of the states lies in shells that aren't named, such as most elements' outer s, or in no orbital, as between the atoms. Most metals' empty p shells aren't projected on, so their neighbours' counts and shares take in part of that weight.", "The d shell of Np is wide enough to take in part of the neighbours' states, so its weight in the filled states can be too high.", "These states are calculated without spin–orbit coupling, which would split Rb 4p.", "The remaining notes are on the crystal's structure and ground state.", "The ground state's moments on neptunium are the spins alone, without the orbital moments that spin–orbit coupling brings. The real moments on neptunium, and their order, may be quite different, or they may vanish.", "r²SCAN+U can choose the wrong magnetic order, or give one to a crystal that really has none."], "caution": "The crystal's structure or ground state is in some doubt; see the notes after the results.", "values": {"filled_shells": {"Rb 4p": {"electrons_per_atom": 6.0, "centre_eV": -9.35, "lower_mark_eV": -9.4, "upper_mark_eV": -9.3}, "Np 6d": {"electrons_per_atom": 2.2, "centre_eV": null, "lower_mark_eV": null, "upper_mark_eV": -2.0}, "Np 5f": {"electrons_per_atom": 3.8, "centre_eV": -0.74, "lower_mark_eV": -1.9, "upper_mark_eV": -0.1}, "Cl 3p": {"electrons_per_atom": 5.4, "centre_eV": -1.71, "lower_mark_eV": -2.7, "upper_mark_eV": -0.9}}, "shares_within_0.3_eV_of_the_valence_band_top_percent": {"Np 5f": 68, "Cl 3p": 31, "the rest": 1}, "shares_within_0.3_eV_of_the_conduction_band_bottom_percent": {"Np 5f": 84, "Cl 3p": 14, "the rest": 2}, "shares_of_the_highest_filled_state_percent": {"Np 5f": 60, "Cl 3p": 39, "the rest": 1}, "shares_of_the_lowest_empty_state_percent": {"Np 5f": 88, "Cl 3p": 10, "the rest": 2}, "other_spins_edge_below_the_valence_band_top_eV": 0.68, "other_spins_edge_above_the_conduction_band_bottom_eV": 0.67, "top_and_bottom_have_opposite_spins": false}, "structure": {"cell": {"a": 10.455}, "sites": [["Rb", "8c", 0.25, 0.25, 0.25], ["Np", "4a", 0, 0, 0], ["Cl", "24e", 0.2491, 0, 0]], "relaxed_in": "r²SCAN+U (U = 1 eV on Np)", "starting_structure": "a calculated one, made by putting other elements into a structure from the Materials Project or the Crystallography Open Database and relaxing it with the learned potential PET-OMat"}, "ground_state": {"method": "r²SCAN+U", "program": "dft", "energy_above_hull_meV_per_atom": 6, "magnetic_order": "ferromagnetic", "kind_of_order_is_decided_in_this_method": false}, "notes_on_the_results": {"notes": ["Part of Np 6d lies far down, among the s bands, which pull its lower mark down to −14.0 eV, and can pull its centre too, which comes out at −4.62 eV, so neither is given as a value.", "The highest energy at which Rb 4p holds most of the states is −9.32 eV, and the next band begins 6.05 eV above that.", "The remaining notes are on the crystal's structure and ground state.", "The crystal lies 6 meV per atom above another structure of this formula, one from Alexandria in space group P2_1/c.", "The magnetic order is undecided, since the lowest states are too close to rank with confidence. The spins lie 7.4 Å or more apart and hardly couple, so they would be paramagnetic at all but the lowest temperatures.", "The gap depends on the order: in r²SCAN+U and on the same k-points, another state, with opposed spins and no net moment, has a gap that is 0.12 eV wider.", "The electrons with a U may settle in several states, and this is the lowest that a search found in this cell."]}, "run_times": {"this_property": ["r²SCAN+U single point with density of states (9 atoms, 4×4×4 k-mesh, 9×9×9 k-mesh for the density of states, spin-polarised): 13 s on 16 vCPUs (Intel Xeon)."]}}